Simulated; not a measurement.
{"formula": "TiSiO4", "space_group": "F-43m", "property": "point defect", "of": {"defect": "interstitial Si"}, "method": {"name": "HSE06 supercell at one k-point, with the atoms held where r²SCAN left them after a search in PBEsol, and corrected for its size", "program": "VASP 6.6.1, with our DFT code for the band gap and the permittivities, and pydefect 0.10.1 for the correction"}, "notes": ["Each charge's spin was chosen at a k-point that splits degenerate levels, and in PBEsol unless another came close there, so a higher one may be the true one. Only its likeliest places were calculated, so a lower one may have been missed. Only the nearest neighbours are listed, so longer bonds may be left out.", "In such a compound of Ti, HSE06's gap may be too wide as well as too narrow, and the levels' depths err with it.", "The remaining notes are on the crystal's structure and ground state.", "In a wide-gap oxide of Ti, V, Nb, Ta, Mo or W, the gap in r²SCAN is typically 0 to 15% below the measured edge of absorption, by our tests."], "caution": "Some of these results are doubtful; see the notes after them.", "structure": {"cell": {"a": 7.89}, "sites": [["Ti", "4a", 0, 0, 0], ["Si", "4c", 0.25, 0.25, 0.25], ["O", "16e", 0.1316, 0.1316, 0.1316]], "relaxed_in": "r²SCAN", "starting_structure": "a calculated one from the Alexandria database"}, "values": {"host_band_gap_eV": 5.86, "stable_charges": [2, 1, 0], "further_charges_may_be_stable": true, "transition_levels": [{"charges": "+2/+1", "above_valence_band_eV": 2.13, "below_conduction_band_eV": 3.73}, {"charges": "+1/0", "above_valence_band_eV": 4.73, "below_conduction_band_eV": 1.13}]}, "ground_state": {"method": "r²SCAN", "program": "our DFT code", "energy_above_hull_meV_per_atom": 85, "magnetic_order": "none"}, "notes_on_the_results": {"notes": ["Charges from +4 to 0 were calculated, in a supercell of 48 atoms whose images lie 11.2 Å apart. There, at one mean-value k-point, away from Γ, VASP relaxed 20 defect structures with PBEsol, and then, with r²SCAN, the best at each charge that the defect held. A relaxation stops, often at its first step in the second functional, once it is predicted to gain under 4 meV more in the first or 8 meV in the second, and that gain is counted. One that runs out of steps may have up to 50 meV left. The size correction (after Kumagai and Oba) uses a static permittivity of 4.7.", "VASP then ran HSE06 on three of the defect's structures and on the perfect cell, with the atoms held. Those are the states that were stable in r²SCAN or might become so, and the hybrid hasn't tested any other charge. The valence-band top is the perfect cell's highest level, moved by r²SCAN's step from its k-point to the true top, and the gap of 5.9 eV is HSE06's by our DFT code.", "As the Fermi level rises through the gap, the defect's charge goes from +2 to +1, then 0. (+2/+1) lies 2.13 eV above the valence-band top and 3.73 eV below the conduction-band bottom. (+1/0) lies 4.73 eV above the valence-band top and 1.13 eV below the conduction-band bottom. No negative state was found to be stable in the gap.", "Counting from the valence-band top, the study from r²SCAN's energies, in the same gap, has (+2/+1) at 2.37 eV; (+1/0) at 4.40 eV.", "At a charge of +2, it has 2 O at 1.76 Å. At a charge of +1, with one unpaired electron and 94% of the atoms' spin on one Ti, it has 2 O at 1.71 Å. At a charge of 0, it has 2 O at 1.86 Å, and 2 O atoms have moved 0.7 to 0.8 Å away from it.", "At a charge of +2, HSE06 leaves a force of 0.7 eV/Å, net of any in the perfect cell, on an atom, so that state might gain up to some tenths of an eV by relaxing.", "At a charge of 0 at least one starting structure didn't settle, or rearranged the whole cell, and is left out. No run was made at a negative charge, since the search stops where PBEsol shows no level of the defect's own for more electrons, so such a state isn't ruled out."], "on_the_method": {"known_error": "This sort of defect wasn't checked systematically, but donors' levels deeper than 0.1 eV were 0.3 eV from measured ones on average, and anion vacancies' 0.5 eV."}}, "run_times": {"this_property": ["Our DFT code, r²SCAN single point (6 atoms, 4×4×4 k-mesh): 4 s on 4 vCPUs (AMD EPYC).", "Our DFT code, HSE06 single point (6 atoms, 4×4×4 k-mesh): 13 s on 16 vCPUs (AMD EPYC).", "Our DFT code, r²SCAN single point with band energies (6 atoms, 6×6×6 k-mesh, bands at 4 k-points): 5 s on 4 vCPUs (AMD EPYC).", "Our DFT code, r²SCAN DFPT Γ-point phonons, permittivity and Born charges with their ground state (6 atoms, 4×4×4 k-mesh, further k-points of its own for the field's response): 20 s on 4 vCPUs (AMD EPYC).", "pydefect, finite-size charge corrections, 17 runs: 2 s each on 4 vCPUs (AMD EPYC), summing to 34 s.", "Its runs, timed or not, include those on the perfect crystal, and the semilocal search for the defect's structures."]}}